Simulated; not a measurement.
{"formula": "AgCuIn2Te4", "space_group": "I-42m", "property": "Seebeck coefficient against doping and temperature", "of": {"carriers": "holes"}, "method": {"name": "Boltzmann equation at a constant relaxation time, on r²SCAN's bands with spin–orbit coupling and without rVV10", "program": "The DFT code and BoltzTraP2 26.3.1", "known_error": "In our tests on six undoped semimetals at 300 K, it had the wrong sign in four, and missed the measured coefficients by 9 to 177 μV/K. In later tests with the DFT code on ScAs and WSi₂, whose bands overlap by over 1 eV, it had the right signs, and missed their small coefficients by up to 7 μV/K. In our tests on 18 doped crystals with gaps under 1 eV in r²SCAN, it missed 76 measured coefficients by 24 μV/K in the median, and nine in ten by under 100."}, "notes": ["BoltzTraP2 interpolated the bands from 119 k-points that symmetry leaves distinct, and misses further points near the edges by about 3 meV.", "The undoped values hang on the gap, and the coefficient above all on the assumption that electrons and holes have the same relaxation time.", "Each mass is that of one parabolic band with as many holes and the same conductivity or Seebeck coefficient. Those are of the holes alone, and count the undoped crystal's own among them.", "The values without an axis are for grains of all orientations side by side.", "While one sign of carrier conducts, the coefficient depends on how the relaxation time changes with energy, and not on its length. The second set of values has scattering in proportion to the density of states, which in doped crystals missed measurements by more, nearly always falling short, and sometimes had the wrong sign.", "Doping only moves the Fermi level in the static crystal's bands, which is crude at 10²¹ per cm³. Phonon drag and polarons are left out, and whether the crystal can be so doped or so heated isn't calculated.", "The remaining notes are on the crystal's structure and ground state.", "The ground state's two gaps alone don't show whether spin–orbit coupling has inverted the bands.", "r²SCAN+rVV10 puts Cu's and Ag's filled d levels too high, so such a compound's gap is typically 0.6 to 1.1 eV too narrow, and can close.", "With spin–orbit coupling a gap in r²SCAN+rVV10 is usually too narrow, unless the bands are inverted, so it needn't be nearer the real one than the gap without."], "caution": "Some of these results are doubtful; see the notes after them.", "values": {"net_doping_per_cm3": [1e+18, 1e+19, 1e+20, 1e+21], "seebeck_coefficient_microvolt_per_K": {"300 K": [200, 240, 95, 31], "600 K": [-96, 181, 167, 64], "900 K": [-108, -16, 203, 95]}, "seebeck_coefficient_with_scattering_by_density_of_states_microvolt_per_K": {"300 K": [-229, -4, 52, 4], "600 K": [-82, -144, 24, 10], "900 K": [-59, -80, -73, 17]}, "seebeck_coefficient_by_axis_microvolt_per_K": {"a": {"300 K": [195, 241, 97, 32], "600 K": [-102, 178, 168, 66], "900 K": [-114, -23, 204, 99]}, "c": {"300 K": [211, 239, 93, 31], "600 K": [-84, 187, 165, 61], "900 K": [-94, -2, 201, 89]}}, "conductivity_over_relaxation_time_1e18_per_ohm_m_s": {"300 K": [0.086, 0.56, 5.1, 38], "600 K": [0.64, 0.7, 4.8, 37], "900 K": [2.0, 1.8, 4.7, 35]}, "conductivity_over_relaxation_time_by_axis_1e18_per_ohm_m_s": {"a": {"300 K": [0.085, 0.55, 5.0, 38], "600 K": [0.65, 0.7, 4.8, 37], "900 K": [2.0, 1.8, 4.6, 36]}, "c": {"300 K": [0.088, 0.59, 5.3, 38], "600 K": [0.63, 0.72, 4.9, 37], "900 K": [1.9, 1.7, 4.7, 35]}}, "undoped_seebeck_coefficient_microvolt_per_K": {"300 K": -146, "600 K": -130, "900 K": -116}, "undoped_seebeck_coefficient_with_scattering_by_density_of_states_microvolt_per_K": {"300 K": -128, "600 K": -70, "900 K": -57}, "undoped_seebeck_coefficient_by_axis_microvolt_per_K": {"a": {"300 K": -148, "600 K": -135, "900 K": -122}, "c": {"300 K": -143, "600 K": -118, "900 K": -103}}, "undoped_conductivity_over_relaxation_time_1e18_per_ohm_m_s": {"300 K": 0.12, "600 K": 0.7, "900 K": 2.0}, "undoped_conductivity_over_relaxation_time_by_axis_1e18_per_ohm_m_s": {"a": {"300 K": 0.12, "600 K": 0.71, "900 K": 2.1}, "c": {"300 K": 0.12, "600 K": 0.68, "900 K": 1.9}}, "undoped_carriers_of_each_sign_per_cm3": {"300 K": 1.8e+17, "600 K": 2.4e+18, "900 K": 9.9e+18}, "fermi_level_below_the_valence_band_top_eV": {"300 K": [-0.05, 0.01, 0.12, 0.4], "600 K": [-0.12, -0.05, 0.09, 0.39], "900 K": [-0.15, -0.11, 0.05, 0.36]}, "conductivity_mass_in_electron_masses": {"300 K": [0.48, 0.5, 0.55, 0.74], "600 K": [0.55, 0.55, 0.59, 0.76], "900 K": [0.61, 0.61, 0.63, 0.8]}, "seebeck_mass_in_electron_masses": {"300 K": [0.61, 0.64, 0.73, 1.1], "600 K": [0.73, 0.73, 0.78, 1.1], "900 K": [0.82, 0.82, 0.86, 1.1]}, "highest_power_factor_over_relaxation_time_1e10_W_per_m_K2_s": {"300 K": 4.7, "600 K": 15, "900 K": 32}, "doping_at_that_power_factor_per_cm3": {"300 K": 6e+19, "600 K": 1e+21, "900 K": 1e+21}, "seebeck_coefficient_at_that_power_factor_microvolt_per_K": {"300 K": 122, "600 K": 64, "900 K": 95}, "with_a_coefficient_of_at_least_100_microvolt_per_K": {"highest_power_factor_over_relaxation_time_1e10_W_per_m_K2_s": {"600 K": 15, "900 K": 32}, "doping_at_that_power_factor_per_cm3": {"600 K": 3e+20, "900 K": 9e+20}, "seebeck_coefficient_at_that_power_factor_microvolt_per_K": {"600 K": 100, "900 K": 101}}, "gap_of_these_bands_eV": 0.09}, "structure": {"cell": {"a": 6.332, "c": 12.583}, "sites": [["Ag", "2a", 0, 0, 0], ["Cu", "2b", 0, 0, 0.5], ["In", "4d", 0, 0.5, 0.25], ["Te", "8i", 0.2365, 0.2365, 0.3855]], "relaxed_in": "r²SCAN+rVV10", "starting_structure": "a calculated one from the Alexandria database"}, "ground_state": {"method": "r²SCAN+rVV10", "program": "dft", "energy_above_hull_meV_per_atom": 4, "magnetic_order": "none"}, "notes_on_the_results": {"notes": ["The undoped crystal's own electrons and holes change the coefficient by 10 μV/K or more up to 10¹⁸ per cm³ at 300 K, up to 10¹⁹ at 600 K and up to 10²⁰ at 900 K, and the second set's often at heavier doping and lower temperature too. Those values, of which some even have their sign reversed, hang on the gap, and on giving electrons and holes the same relaxation time. r²SCAN usually makes a gap too narrow. HSE06 gives these bands a gap of 0.52 eV.", "The bands have a gap of 0.09 eV, against a gap of 0.26 eV without spin–orbit coupling. A narrow gap or an overlap can change much with the method, and these results with it.", "Within 0.3 eV of their top, the valence bands have maxima at Γ (one valley) and at Γ (one valley, 0.03 eV lower).", "The highest power factor is sought among the dopings of 10¹⁷ to 10²¹ per cm³ that give the coefficient the carriers' own sign, and leave the Fermi level within 0.5 eV of the gap. At 600 and 900 K it is still rising at one of those limits. At 600 and 900 K its coefficient is under 100 μV/K in size, so the carriers' own conduction of heat would leave a poor thermoelectric."]}, "run_times": {"this_property": ["r²SCAN single point, 2 runs (8 atoms): 8 s (36 k-points) and 12 s (147 k-points) on 4 vCPUs (AMD EPYC).", "r²SCAN single point with band energies, 3 runs (8 atoms, 5×5×5 k-mesh): from 10 s (bands at 3 k-points) to 22 s (bands at 61 k-points) on 4 vCPUs (AMD EPYC), summing to 42 s.", "r²SCAN+SOC single point with band energies, 4 runs (8 atoms, 75 k-points): from 15 s (bands at 8 k-points) to 27 s (bands at 67 k-points) on 16 vCPUs (AMD EPYC), summing to 83 s.", "BoltzTraP2, band interpolation and Boltzmann transport (8 atoms, 10 bands, 119 irreducible k-points): 6 s on 4 vCPUs (AMD EPYC).", "BoltzTraP2, band interpolation and search for valleys (8 atoms, 10 bands, 119 irreducible k-points): 6 s on 4 vCPUs (AMD EPYC).", "Together these used 27 vCPU-minutes."]}}